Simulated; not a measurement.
{"formula": "Sr2Pt2Cu", "space_group": "Immm", "property": "phonon-limited electrical resistivity", "method": {"name": "Harmonic phonons and their coupling to the electrons by linear response in r²SCAN, without spin–orbit coupling, and then the Boltzmann equation, whose result our own script scales to the converged plasma energy", "program": "dft", "known_error": "In our tests it gave 0.35 to 1.6 times the measured resistivities of 37 compounds, and typically 0.85 times."}, "notes": ["The mesh of phonons stands for a supercell 13 Å wide. The electrons' smearing of 0.4 eV, with which the phonons were calculated, can hide a weak charge-density wave. For the sums over the Fermi surface, the phonons and their coupling were interpolated onto a much denser mesh.", "The resistivity that is given without an axis is the inverse of the conductivity's mean over directions, the mean free path is a mean too, and the plasma energy a root mean square.", "Spin–orbit coupling is left out, which may matter with Pt.", "In our tests on 20 superconductors, λ in r²SCAN was typically 1.5 times the value inferred from experiment."], "caution": "Some of these results are doubtful; see the notes after them.", "values": {"resistivity_300K_microohm_cm": 13, "resistivity_by_axis_300K_microohm_cm": {"a": 14, "b": 8.6, "c": 22}, "resistivity_rise_300K_percent_per_K": 0.34, "resistivity_77K_microohm_cm": 2.7, "resistivity_of_8nm_wire_along_best_of_three_axes_300K_microohm_cm": 21, "current_weighted_mean_free_path_300K_nm": 17, "drude_lifetime_300K_fs": 22, "electronic_thermal_conductivity_by_wiedemann_franz_300K_W_per_m_K": 57, "plasma_energy_eV": 4.2, "plasma_energy_by_axis_eV": {"a": 4.1, "b": 5.0, "c": 3.2}, "root_mean_square_fermi_speed_1e6_m_per_s": 0.7, "states_of_both_spins_at_fermi_level_per_eV_per_atom": 0.31, "electron_phonon_coupling_lambda": 0.2, "transport_electron_phonon_coupling": 0.19, "phonon_energy_below_which_half_of_the_transport_coupling_lies_meV": 9.8, "phonon_energy_below_which_half_of_the_resistivity_at_77K_lies_meV": 9.5}, "structure": {"cell": {"a": 4.407, "b": 5.618, "c": 9.175}, "sites": [["Sr", "4i", 0, 0, 0.3064], ["Pt", "4g", 0, 0.2487, 0], ["Cu", "2b", 0, 0.5, 0.5]], "relaxed_in": "r²SCAN", "starting_structure": "a calculated one from the Alexandria database"}, "ground_state": {"method": "r²SCAN", "program": "dft", "energy_above_hull_meV_per_atom": 0, "magnetic_order": "none"}, "notes_on_the_results": {"notes": ["In μΩ cm, the resistivity is 1207 times the transport coupling, λ_tr, over the square of the plasma energy in eV, times 0.98 for how fully 300 K excites the phonons, and times 0.96 for the rest: the current favours the states that scatter least, and the bands change within kT of the Fermi level. The rise with temperature and the value at 77 K are by Ziman's formula, which at 77 K lay 10 to 80% above the full Boltzmann equation in our tests.", "The wire is a square one along b, the best of three directions at right angles, whose walls scatter every electron diffusely. Wires in other directions may differ: in our two tests on cubic metals, they gave up to 7% more in NiAl, and about twice as much in ReO₃.", "The mean free path isn't scaled to the converged plasma energy, and its convergence with the mesh for the Fermi surface wasn't checked. With an eighth of the points on the mesh for the Fermi surface, the resistivity comes out within 1%, and the wire's differs by under 1%. The full mesh's density of states is within 3% of the converged one. The phonons' own mesh wasn't refined. At q = (0, 0.5, 0.5) and q = (0.5, 0, 0.5) in the reciprocal axes of the cell that is given, where a distortion would double the primitive cell, the phonons are merely interpolated, so an instability there could be missed."]}, "run_times": {"this_property": ["r²SCAN single point, 2 runs (5 atoms): 6 s (75 k-points) and 36 s (864 k-points) on 4 vCPUs (AMD EPYC 7R32).", "r²SCAN relaxation (5 atoms, 320 k-points, 2 steps): 12 s on 4 vCPUs (Intel Xeon 6975P-C).", "r²SCAN DFPT electron–phonon coupling with its ground state, Boltzmann resistivity and Eliashberg equations (5 atoms, 432 k-points, 16-point q-mesh, 8,192-point fine k- and q-mesh): 29 min on 60 vCPUs (AMD EPYC).", "Together these used 29 vCPU-hours."]}}